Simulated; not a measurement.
{"material": "amorphous Ga₂₆Ge₁₂Se₆₂", "nominal_atomic_percent": {"Ga": 26.0, "Ge": 12.0, "Se": 62.0}, "how_its_cells_were_made": "A learned potential (a NEP) cooled 6 melts of about 100 atoms (starting temperature 1200 K) at 0.7 K/ps, under 0.3 GPa, and another, PET-MAD, annealed them. VASP, in r²SCAN+rVV10 without spin, then relaxed each glass's atoms and volume at 0 K. The melts were cooled under a load, which was chosen to bring six trial glasses near their measured densities. So fast a quench leaves more disorder than a real glass has, and the composition may really crystallise or unmix.", "cell": "Number 4 of 6. One cell's values scatter about the glass's.", "atoms_in_the_cell": {"Ga": 26, "Ge": 12, "Se": 62}, "structure": {"method": "A learned potential's quench, last relaxed in r²SCAN+rVV10 by our DFT code.", "cubic_cell_side_angstrom": 14.115, "positions_angstrom": {"Ga": [[1.53, 13.6, 0.23], [7.4, 8.86, 4.88], [11.78, 5.62, 2.27], [13.03, 7.6, 8.63], [2.13, 0.08, 8.58], [7.15, 11.04, 8.18], [8.78, 6.75, 2.17], [3.3, 4.29, 6.14], [5.71, 8.25, 9.99], [0.83, 9.75, 0.62], [12.51, 4.4, 12.99], [10.98, 5.77, 10.06], [9.37, 12.07, 5.67], [1.05, 1.02, 5.69], [10.07, 2.56, 0.81], [7.53, 10.77, 11.94], [9.02, 13.39, 2.99], [12.78, 0.81, 12.47], [0.14, 9.4, 6.38], [9.73, 2.49, 11.22], [13.91, 4.04, 7.61], [12.8, 11.76, 12.62], [8.9, 3.23, 4.3], [7.71, 10.43, 1.51], [6.45, 2.86, 1.45], [2.62, 7.86, 9.55]], "Ge": [[12.57, 8.47, 12.47], [3.85, 1.38, 0.54], [6.0, 5.67, 3.87], [4.14, 6.5, 12.39], [4.6, 5.41, 9.11], [12.29, 13.15, 5.33], [4.3, 12.52, 9.61], [2.34, 3.71, 2.77], [4.09, 9.93, 0.71], [7.7, 13.7, 10.62], [0.63, 8.02, 3.1], [10.35, 3.46, 7.64]], "Se": [[10.41, 1.04, 13.07], [0.43, 9.93, 12.33], [5.2, 9.59, 4.41], [8.8, 12.43, 0.87], [7.41, 1.9, 11.01], [13.98, 11.95, 6.79], [10.78, 13.39, 7.1], [11.18, 10.14, 13.46], [12.14, 3.69, 6.1], [2.01, 12.4, 10.17], [4.2, 3.76, 0.82], [5.73, 12.55, 11.61], [7.1, 6.61, 5.73], [11.15, 2.07, 9.37], [7.17, 9.19, 13.64], [2.0, 12.89, 6.31], [0.3, 1.57, 7.94], [2.9, 0.49, 12.69], [7.46, 13.09, 4.7], [6.47, 3.28, 3.88], [6.4, 6.67, 1.79], [8.23, 3.99, 0.42], [1.88, 9.01, 4.87], [7.75, 9.38, 9.94], [2.16, 0.85, 2.12], [13.48, 0.62, 4.1], [13.98, 2.8, 12.03], [13.84, 5.91, 3.57], [6.2, 5.92, 10.85], [8.71, 9.94, 6.68], [2.41, 7.96, 1.32], [12.29, 3.52, 1.16], [7.65, 13.38, 8.3], [13.27, 13.39, 0.3], [10.6, 6.96, 0.72], [2.22, 11.55, 1.39], [6.0, 0.56, 0.99], [3.65, 5.71, 4.15], [11.35, 8.24, 10.36], [2.59, 5.55, 10.48], [1.51, 5.54, 6.98], [13.14, 9.37, 2.08], [9.92, 5.43, 3.95], [0.77, 9.16, 8.86], [5.52, 11.03, 2.59], [4.47, 7.54, 7.97], [12.22, 8.23, 6.51], [4.43, 0.59, 8.72], [12.78, 13.23, 10.78], [4.78, 10.87, 7.97], [2.99, 2.25, 4.9], [5.13, 3.75, 7.61], [8.99, 9.1, 3.11], [10.23, 4.77, 12.08], [13.33, 5.38, 9.57], [11.03, 11.83, 3.82], [9.33, 12.25, 11.52], [8.59, 2.43, 6.5], [13.73, 6.53, 13.15], [9.46, 5.57, 8.3], [10.05, 1.49, 2.99], [3.86, 8.92, 11.4]]}}, "density": {"method": "The volume that VASP's r²SCAN+rVV10 gave after the learned potential's quench.", "known_error": "It was about 4% under the measured density in 32 chalcogenide glasses and films.", "g_per_cm3": 4.48}, "thermal_conductivity": {"method": "Calculated by the harmonic theory of Allen and Feldman, in r²SCAN+rVV10 without spin, by our plane-wave PAW DFT code. That relaxed the cell's atoms again at its volume, to 0.003 eV/Å, and found its force constants by perturbation theory, at 420 eV and Γ. They were interpolated to 4×4×4 wavevectors, with the long-ranged forces of the Born charges. A mode's diffusivity sums its couplings to the others by the heat flux, and we gave that sum's delta function a Gaussian's standard deviation of 0.46 meV, which is four spacings of the lower half of the modes. The modes have Bose–Einstein statistics, and the structure is frozen at every temperature. Anharmonicity, the long free paths of sound waves, any electrons' heat and a film's interfaces are left out.", "known_error": "It usually reads low, and it failed its check on changes. For about 35 chalcogenide glasses and films at room temperature, it gave a median of about 0.75 of the measured value, and 0.6 to 1.15 for eight in ten. Most bulk selenides read about 0.7, as did Ge₂Sb₂Te₅, the best-measured film, while one laboratory's films and two Te-rich glasses mostly read high. It followed the changes among bulk Ge–Ga–Se glasses, but among like tellurides it did worse than assuming none. Other temperatures are unchecked, and many such glasses soften or crystallise below 600 K.", "at_300_k_w_per_m_k": 0.183, "along_x_y_and_z_at_300_k_w_per_m_k": [0.181, 0.209, 0.159], "by_temperature_w_per_m_k": {"100 K": 0.156, "150 K": 0.171, "200 K": 0.178, "250 K": 0.181, "300 K": 0.183, "400 K": 0.185, "500 K": 0.186, "600 K": 0.187}}, "dielectric_response": {"method": "Perturbation theory in r²SCAN+rVV10 by our DFT code, on one shifted k-point, with the ions' part from the harmonic modes at Γ. One soft mode can dominate that part in a cell.", "known_error": "These weren't checked against measurements, and defect levels in a quenched cell's gap can inflate them. In 99 chalcogenide cells the electronic constant was a median 6% above that of a method in VASP, and the static one 9%.", "electronic_dielectric_constant": 6.34, "static_dielectric_constant": 10.2, "mean_born_charges_e": {"Ga": 2.4, "Ge": 2.34, "Se": -1.46}}, "run_times": ["r²SCAN+rVV10 relaxation, perturbation theory with a field and Allen–Feldman sums in our DFT code (100 atoms): 3,630 s on 16 vCPUs (AMD EPYC)."]}